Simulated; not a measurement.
{"formula": "SmCoSi", "space_group": "P4/nmm", "property": "electric field gradients and quadrupole couplings", "method": {"name": "r²SCAN", "program": "our DFT code", "known_error": "In our tests on 74 crystals, none a known magnet or with a U, 83 quadrupole couplings lay typically 10% from the measured ones, but small ones can be far off, and in four salts with nearly degenerate d orbitals Fe's Mössbauer splittings were mostly 1.6 to 3 times too large."}, "notes": ["The gradients are for atoms at rest. Vzz is the tensor's principal value of largest size. A coupling is the size of eQVzz/h, for the isotope's tabulated quadrupole moment Q (Stone, IAEA, INDC(NDS)-0833, 2021).", "The gradients are those of the magnetic state, whose order, uneven filling of the orbitals or slight distortion can give a site a gradient or an asymmetry that the structure's symmetry forbids. Where it makes a site's atoms differ, the largest is given. An NQR line leaves out the hyperfine field of that order, which would split it.", "In our tests on five metals of lanthanides with 4f in the core, each relaxed in both codes, our DFT code's and VASP's gradients at atoms other than the lanthanide and Pt differed by up to a quarter, and small ones and their asymmetries by more.", "Any hyperfine field from the 4f moments of Sm is left out.", "The remaining notes are on the crystal's structure and ground state.", "Sm is calculated as trivalent, with its 4f electrons held in the core, so their moment and levels are left out. Its PAW file is pslibrary's, regenerated with an added f projector that was set by agreement with VASP.", "r²SCAN can give a metal moments that are too large, or that the real one lacks, and can choose the wrong order."], "caution": "Some of these results are doubtful; see the notes after them.", "values": {"sites": {"Sm": {"Vzz_1e21_V_per_m2": null}, "Co": {"Vzz_1e21_V_per_m2": -4.38, "asymmetry": 0.86, "Vzz_axis": "along c", "isotope": "59Co", "quadrupole_coupling_size_MHz": 44.5, "highest_NQR_line_MHz": 8.77}, "Si": {"Vzz_1e21_V_per_m2": 0.89, "asymmetry": 0.36}}}, "structure": {"origin_choice": 2, "cell": {"a": 4.03, "c": 6.784}, "sites": [["Sm", "2c", 0.25, 0.25, 0.3116], ["Co", "2a", 0.75, 0.25, 0], ["Si", "2c", 0.25, 0.25, 0.8243]], "relaxed_in": "r²SCAN", "starting_structure": "a calculated one from the Materials Project"}, "ground_state": {"method": "r²SCAN", "program": "our DFT code", "energy_above_hull_meV_per_atom": 0, "magnetic_order_without_4f_moments": "antiferromagnetic"}, "notes_on_the_results": {"notes": ["In 10²¹ V/m², Vzz comes out as +2.69 (asymmetry 0.36) at Sm. That isn't given as a value, since the 4f electrons are frozen as a round shell, which leaves out their own gradient.", "By Löwdin's projections, Co's d orbitals hold 7.92 electrons, and dxy + dx²−y² − (dxz + dyz)/2 − dz² is −0.16, with z along the axis of Vzz. These counts move charge from anions to cations, so they compare only between sites with like neighbours, and to about 0.03 electron. A positive imbalance makes Vzz more positive, but uneven p orbitals, which aren't counted, often outweigh it.", "At Si, a coarser mesh of k-points may change the gradient by up to a quarter, or by 0.04 × 10²¹ V/m² where it is small.", "Where the asymmetry is near 1, Vzz's sign and axis say little.", "The remaining notes are on the crystal's structure and ground state.", "Learned potentials relaxed some other structures of this formula and put them higher, and DFT didn't calculate them, so one may still be lower.", "In its magnetic order, a distortion strains the crystal by up to 0.9%, which is averaged out in the structure that is given."]}, "run_times": {"this_property": ["Our DFT code, r²SCAN single point with electric field gradients, 2 runs (12 atoms, spin-polarised): 30 s (420 k-points) and 69 s (882 k-points) on 16 vCPUs (AMD EPYC).", "Our DFT code, r²SCAN single point (12 atoms, 420 k-points, spin-polarised): 48 s on 16 vCPUs (AMD EPYC).", "Together these used 39 vCPU-minutes."]}}